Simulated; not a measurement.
{"formula": "CuFeAlSe4", "space_group": "P4_122", "property": "relaxed structure and formation energy", "method": {"name": "r²SCAN", "program": "dft", "known_error": "On magnetic metals in our tests, it missed measured formation enthalpies by 0.08 eV per atom and volumes by 2% on average. Its competing phases and elements may have used any of our builds. Put on one zero, their energies agreed within 0.13 meV per atom in nine of ten, but about one magnetic run in fifty ended in another state."}, "notes": ["A learned potential took the relaxation's first steps, and DFT finished it. No distortion of lower symmetry was looked for, except any that an order of spins or orbitals brings, so the crystal may be unstable against one.", "The hull is built from a list of measured and predicted phases of these elements, in the same method. Most of those were relaxed by a learned potential and then loosely by DFT, which in a few left the potential's cell as it was.", "In our tests the cohesive energies of 22 transition metals missed by 0.4 eV per atom on average, and a compound carries its elements' errors in proportion.", "The states at the Fermi level are averaged over about 0.1 eV.", "A label such as Se1 counts that element's sites, in the structure's order.", "Our list of phases has no other structure of this formula, so none was compared.", "Without a U, r²SCAN can turn an insulating sulfide or selenide with moments into a metal, as r²SCAN did GaV₄S₈ in our tests, though most such metals had no gap in HSE06 either.", "r²SCAN can give a metal moments that are too large, or that the real one lacks, and can choose the wrong order."], "caution": "Some of these results are doubtful; see the notes after them.", "values": {"formation_energy_eV_per_atom": -0.525, "energy_above_hull_meV_per_atom": 56, "cohesive_energy_eV_per_atom": 3.71, "band_gap_eV": 0.0, "states_at_fermi_level_per_eV_per_atom": 0.16, "unenhanced_sommerfeld_coefficient_mJ_per_K2_per_mol_of_atoms": 0.38, "density_g_per_cm3": 5.57, "volume_Å3_per_atom": 19.7, "magnetic_order": "antiferromagnetic", "kind_of_order_is_decided_in_this_method": true, "net_moment_μB_per_formula_unit": 0.0, "dimensions_of_bonding": 3, "is_polar": false, "nearest_neighbours_Å": {"Cu–Se": 2.37, "Fe–Se": 2.46, "Al–Se": 2.53}, "neighbours": {"Cu": "4 Se (2 at 2.37 and 2 at 2.38 Å) [CuSe₄ tetrahedron]", "Fe": "6 Se (2 at 2.46, 2 at 2.47 and 2 at 2.48 Å) [FeSe₆ octahedron, angles 85 to 94°]", "Al": "6 Se (2 at 2.53 and 4 at 2.55 Å) [AlSe₆ octahedron, angles 85 to 96°]", "Se1": "1 Cu at 2.37 Å, 2 Fe at 2.46 and 2.47 Å and 1 Al at 2.55 Å", "Se2": "1 Cu at 2.38 Å, 1 Fe at 2.48 Å and 2 Al at 2.53 and 2.55 Å"}, "shortest_distances_of_other_pairs_Å": {"Fe–Fe": 3.63, "Al–Al": 3.65, "Fe–Al": 3.66}, "lowest_mixture_of_other_formulas": [{"formula": "CuFeSe2", "space_group": "P-42m", "share_of_atoms": 0.571, "formation_energy_eV_per_atom": -0.389, "structure_is_from": "our own calculations"}, {"formula": "Al2Se3", "space_group": "Cc", "share_of_atoms": 0.357, "formation_energy_eV_per_atom": -1.006, "structure_is_from": "the Materials Project"}, {"formula": "Se", "share_of_atoms": 0.071}], "energy_above_that_mixture_meV_per_atom": 56}, "structure": {"cell": {"a": 7.328, "c": 10.274}, "sites": [["Cu", "4c", 0.2465, 0.2465, 0.375], ["Fe", "4a", 0, 0.2478, 0], ["Al", "4b", 0.5, 0.2497, 0], ["Se", "8d", 0.0145, 0.2438, 0.7604], ["Se", "8d", 0.2438, 0.4818, -0.0026]], "relaxed_in": "r²SCAN", "before_relaxation": {"source": "a calculated one from the Open Quantum Materials Database", "space_group": "P4_122", "cell": {"a": 7.275, "c": 10.253}, "sites": [["Cu", "4c", 0.2419, 0.2419, 0.375], ["Fe", "4a", 0, 0.2517, 0], ["Al", "4b", 0.5, 0.2527, 0], ["Se", "8d", 0.0176, 0.2346, 0.768], ["Se", "8d", 0.2374, 0.4797, 0]]}}, "notes_on_the_results": {"notes": ["Through its 4 Se, Cu shares corners with 6 Fe and 6 Al. Through its 6 Se, Fe shares edges with 2 Fe and 4 Al, and corners with 6 Cu. Through its 6 Se, Al shares edges with 4 Fe and 2 Al, and corners with 6 Cu.", "The formation energy is relative to fcc Cu, ferromagnetic bcc Fe, fcc Al and trigonal Se.", "In its magnetic order, a distortion strains the crystal by up to 0.3% and shifts atoms by up to 0.02 Å, which is averaged out in the structure that is given."]}, "run_times": {"relaxation_and_ground_state": ["The learned potential PET-OMat, first guess at the structure, which DFT may not use (28 atoms): 11 s on 4 vCPUs (Intel Xeon).", "r²SCAN single point (28 atoms, 36 k-points, spin-polarised): 58 s on 4 vCPUs (AMD EPYC).", "r²SCAN single point, 18 runs: from 21 s (28 atoms, 72 k-points, spin-polarised, light settings) to 3.0 min (28 atoms, 192 k-points, spin-polarised) on 16 vCPUs, summing to 21 min.", "r²SCAN relaxation, 5 runs (28 atoms, spin-polarised): from 46 s (72 k-points, 6 steps) to 4.1 min (72 k-points, 4 steps) on 16 vCPUs, summing to 11 min.", "r²SCAN single point with band energies (28 atoms, 192 k-points, bands at 142 k-points, spin-polarised): 3.0 min on 16 vCPUs (AMD EPYC).", "Together these used 9.4 vCPU-hours."]}}